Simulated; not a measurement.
{"formula": "Rb3CuCd2F9", "space_group": "C2/m", "property": "refractive index and optical absorption", "method": {"name": "r²SCAN by independent particles, moved to HSE06's gap, without excitons, local fields, phonons or spin–orbit coupling", "program": "dft", "known_error": "We have no test on magnets, and in our tests on 54 other crystals with direct gaps over 1.2 eV, it missed the refractive index measured below the gap by 3% on average."}, "notes": ["The onsets share the error of HSE06's gap. In our tests on 44 magnetic insulators of 3d metals, HSE06 missed the measured gap, mostly an edge of absorption, by 0.7 eV on average, and was usually too wide.", "The remaining notes are on the crystal's structure and ground state.", "r²SCAN can choose the wrong magnetic order, or give one to a crystal that really has none."], "caution": "Some of these results are doubtful; see the notes after them.", "values": {"refractive_index_at_long_wavelengths": 1.49, "electronic_permittivity": 2.22, "refractive_index_at_589_nm": 1.5, "refractive_index_at_589_nm_by_polarisation": {"along b": 1.49, "at 28° from c": 1.49, "at 30° from a": 1.51}, "birefringence_at_long_wavelengths": 0.012, "birefringence_at_589_nm": 0.013, "abbe_number": 78, "onset_of_direct_absorption_at_1_per_μm_eV": 4.83, "onset_above_band_gap_eV": 0.79, "onset_of_direct_absorption_at_10_per_μm_eV": 6.48, "direct_absorption_at_589_nm_per_μm": 0, "efficiency_of_an_ideal_solar_cell_0.5_μm_thick_by_direct_absorption_percent": 0.0}, "structure": {"cell": {"a": 10.454, "b": 6.128, "c": 7.458, "beta": 91.44}, "sites": [["Rb", "2a", 0, 0, 0], ["Rb", "4i", 0.3369, 0, 0.3326], ["Cu", "2c", 0, 0, 0.5], ["Cd", "4i", 0.33, 0, 0.821], ["F", "2b", 0, 0.5, 0], ["F", "4e", 0.25, 0.25, 0], ["F", "4i", 0.1443, 0, 0.6594], ["F", "8j", 0.0876, 0.2424, 0.3461]], "relaxed_in": "r²SCAN", "starting_structure": "a calculated one from the Alexandria database"}, "ground_state": {"method": "r²SCAN", "program": "dft", "energy_above_hull_meV_per_atom": 12, "magnetic_order": "antiferromagnetic"}, "notes_on_the_results": {"notes": ["Every transition is moved up by 3.10 eV, which makes the least direct gap 4.05 eV, as in HSE06. That is also its band gap, to within 0.02 eV.", "The transition across r²SCAN's least direct gap is forbidden or nearly so: its Kane energy 2|p|²/m is under 0.01 eV. No transition at that point up to 3.0 eV higher has a mean Kane energy of 1 eV.", "Direct absorption that is under 1 per μm, but can still matter in a thick piece, begins at the least direct gap of 4.05 eV.", "Some polarisation reaches 1 per μm at 4.77 eV, but from 5.26 to 5.65 eV none does, and only at 5.72 eV do they all. The first polarisation lies along b and the last at 7° from c, 90° apart. In between, the strongest absorption falls back to 0.00 per μm, at 5.40 eV.", "Up to 11 eV, the mean ε₂, smoothed by 0.1 eV, has 6 peaks, of which the lowest in energy and the most prominent are 0.11 at 5.1 eV, 0.23 at 5.8 eV, 0.48 at 6.6 eV and 0.93 at 9.4 eV.", "The shift exceeds the gap that it corrects, so the strength of the absorption near the edge is uncertain. Where that absorption is strong, the index is uncertain too, even at long wavelengths. In a magnet one shift for all transitions is crude, and those within an ion's own shell, which colour many such crystals, are missing.", "A weaker band lies below the main absorption, and the onset at 1 per μm may be either's.", "The remaining notes are on the crystal's structure and ground state.", "The crystal's relaxation began in space group P-3m1 with 15 atoms in the primitive cell, and didn't keep that symmetry.", "Without a U, the gap in r²SCAN of a compound with moments on an open d shell can be several times too narrow."]}, "run_times": {"this_property": ["HSE06 single point with band energies (30 atoms, 24 k-points, bands at 3 k-points, spin-polarised): 46 s on 32 vCPUs (Intel Xeon).", "r²SCAN single point with independent-particle optics (30 atoms, 72 k-points, 247 bands, k·p interpolation between the k-points, spin-polarised): 2.8 min on 16 vCPUs (Intel Xeon).", "r²SCAN single point with independent-particle optics (30 atoms, 72 k-points, 1 k-point for the optics, 40 empty bands, spin-polarised): 67 s on 16 vCPUs (Intel Xeon).", "Together these used 88 vCPU-minutes."]}}